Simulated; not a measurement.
{"formula": "Pt12In3Ge", "space_group": "P4/mmm", "property": "relaxed structure and formation energy", "method": {"name": "r²SCAN", "program": "our DFT code", "known_error": "On alloys and other crystals with few anions or none in our tests, it missed measured formation enthalpies by 0.05 eV per atom and volumes by 1.5% on average. Its competing phases and elements may have used any of our builds. Put on one zero, their energies agreed within 0.13 meV per atom in nine of ten, but about one magnetic run in fifty ended in another state."}, "notes": ["A learned potential took the relaxation's first steps, and DFT finished it. No distortion of lower symmetry was looked for, except any that an order of spins or orbitals brings, so the crystal may be unstable against one.", "The values with spin–orbit coupling rest on a further run, with no atom moved. All the others leave it out. In our tests on six compounds, our DFT code and VASP differed by 0.01 eV per atom on average in the coupling's effect on the formation energy.", "The hull is built from a list of measured and predicted phases of these elements, in the same method. Most of those were relaxed by a learned potential and then loosely by DFT, which in a few left the potential's cell as it was.", "In our tests the cohesive energies of 22 transition metals missed by 0.4 eV per atom on average, and a compound carries its elements' errors in proportion.", "The states at the Fermi level are averaged over about 0.1 eV.", "A label such as Pt1 counts that element's sites, in the structure's order.", "The formation energy is relative to fcc Pt, tetragonal In and diamond Ge.", "Our list of phases has no other structure of this formula, so none was compared."], "structure": {"cell": {"a": 3.991, "c": 15.984}, "sites": [["Pt", "1a", 0, 0, 0], ["Pt", "1b", 0, 0, 0.5], ["Pt", "2g", 0, 0, 0.254], ["Pt", "4i", 0, 0.5, 0.1264], ["Pt", "4i", 0, 0.5, 0.3805], ["In", "1c", 0.5, 0.5, 0], ["In", "2h", 0.5, 0.5, 0.2515], ["Ge", "1d", 0.5, 0.5, 0.5]], "relaxed_in": "r²SCAN", "before_relaxation": {"source": "a calculated one from the Alexandria database", "space_group": "P4/mmm", "cell": {"a": 4.034, "c": 16.079}, "sites": [["Pt", "1a", 0, 0, 0], ["Pt", "1b", 0, 0, 0.5], ["Pt", "2g", 0, 0, 0.2539], ["Pt", "4i", 0, 0.5, 0.1263], ["Pt", "4i", 0, 0.5, 0.3804], ["In", "1c", 0.5, 0.5, 0], ["In", "2h", 0.5, 0.5, 0.2515], ["Ge", "1d", 0.5, 0.5, 0.5]]}}, "values": {"formation_energy_eV_per_atom": -0.389, "energy_above_hull_meV_per_atom": 25, "cohesive_energy_eV_per_atom": 5.34, "band_gap_eV": 0.0, "states_at_fermi_level_per_eV_per_atom": 0.68, "unenhanced_sommerfeld_coefficient_mJ_per_K2_per_mol_of_atoms": 1.61, "density_g_per_cm3": 17.98, "volume_Å3_per_atom": 15.92, "magnetic_order": "none", "formation_energy_with_spin_orbit_eV_per_atom": -0.359, "band_gap_with_spin_orbit_eV": 0.0, "states_at_fermi_level_with_spin_orbit_per_eV_per_atom": 0.53, "dimensions_of_bonding": 3, "is_polar": false, "nearest_neighbours_Å": {"Pt–Ge": 2.76, "Pt–Pt": 2.76, "Pt–In": 2.82}, "neighbours": {"Pt1, Pt3 and Pt4": "4 In at 2.82 to 2.84 Å and 8 Pt at 2.82 to 2.85 Å [cuboctahedron]", "Pt2": "8 Pt at 2.76 Å and 4 Ge at 2.82 Å [cuboctahedron]", "Pt5": "8 Pt (2 at 2.76, 4 at 2.82 and 2 at 2.84 Å), 2 Ge at 2.76 Å and 2 In at 2.87 Å [cuboctahedron]", "In1 and In2": "12 Pt at 2.82 to 2.87 Å [cuboctahedron]", "Ge": "12 Pt (8 at 2.76 and 4 at 2.82 Å) [cuboctahedron]"}, "shortest_distances_of_other_pairs_Å": {"In–Ge": 3.97, "In–In": 3.99, "Ge–Ge": 3.99}, "lowest_mixture_of_other_formulas": [{"formula": "Pt3In", "space_group": "Pm-3m", "share_of_atoms": 0.5, "formation_energy_eV_per_atom": -0.433, "structure_is_from": "the Materials Project"}, {"formula": "Pt5InGe", "space_group": "P4/mmm", "share_of_atoms": 0.438, "formation_energy_eV_per_atom": -0.451, "structure_is_by_analogy": true}, {"formula": "Pt", "share_of_atoms": 0.062}], "energy_above_that_mixture_meV_per_atom": 25}, "notes_on_the_results": {"notes": ["The relaxed crystal is itself among the listed phases, one from Alexandria.", "No lower state came from starting with parallel or opposed spins."]}, "run_times": {"relaxation_and_ground_state": ["The learned potential PET-MAD, first guess at the structure, which DFT may not use (16 atoms): 11 s on 4 vCPUs (AMD EPYC).", "Our DFT code, r²SCAN single point, 2 runs (16 atoms): 18 s (32 k-points, spin-polarised) and 18 s (243 k-points, light settings) on 4 vCPUs (Intel Xeon).", "Our DFT code, r²SCAN single point, 12 runs (16 atoms): from 8 s (243 k-points, spin-polarised, light settings) to 35 s (864 k-points) on 16 vCPUs, summing to 4.5 min.", "Our DFT code, r²SCAN relaxation (16 atoms, 243 k-points, 4 steps): 30 s on 16 vCPUs (Intel Xeon).", "Our DFT code, r²SCAN single point with band energies (16 atoms, 196 k-points, bands at 111 k-points): 18 s on 16 vCPUs (Intel Xeon).", "Our DFT code, r²SCAN single point with density of states (16 atoms, 98 k-points, 784-point k-mesh for the density of states): 33 s on 16 vCPUs (Intel Xeon).", "Our DFT code, r²SCAN+SOC single point with density of states (16 atoms, 98 k-points, 784-point k-mesh for the density of states): 34 s on 16 vCPUs (AMD EPYC).", "Together these used 1.8 vCPU-hours."]}}